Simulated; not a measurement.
{"formula": "SrAu2Ga5", "space_group": "Immm", "property": "electric field gradients and quadrupole couplings", "method": {"name": "r²SCAN", "program": "dft", "known_error": "These runs use's own PAW data, which differ from the ground state's."}, "notes": ["The gradients are for atoms at rest. Vzz is the tensor's principal value of largest size. A coupling is the size of eQVzz/h, for the isotope's tabulated quadrupole moment Q (Stone, IAEA, INDC(NDS)-0833, 2021). A site's number counts its element's sites in the structure's order.", "Spin–orbit coupling is left out, which can move the gradients at and beside Au. In our tests it moved some heavy elements' by next to nothing, and Bi's in Bi₂Se₃ by over half."], "caution": "Some of these results are doubtful; see the notes after them.", "values": {"sites": {"Sr": {"Vzz_1e21_V_per_m2": 4.66, "asymmetry": 0.15, "isotope": "87Sr", "quadrupole_coupling_size_MHz": 34.4, "highest_NQR_line_MHz": 5.72}, "Au": {"Vzz_1e21_V_per_m2": 8.48, "asymmetry": 0.3, "Vzz_axis": "along a", "isotope": "197Au", "quadrupole_coupling_size_MHz": 112, "highest_NQR_line_MHz": 56.9}, "Ga1": {"Vzz_1e21_V_per_m2": -6.34, "asymmetry": 0.51, "isotope": "69Ga", "quadrupole_coupling_size_MHz": 26.2, "highest_NQR_line_MHz": 13.7}, "Ga2": {"Vzz_1e21_V_per_m2": -4.89, "asymmetry": 0.46, "isotope": "69Ga", "quadrupole_coupling_size_MHz": 20.2, "highest_NQR_line_MHz": 10.5}}}, "structure": {"cell": {"a": 4.247, "b": 7.363, "c": 10.187}, "sites": [["Sr", "2a", 0, 0, 0], ["Au", "4j", 0.5, 0, 0.2496], ["Ga", "2d", 0.5, 0, 0.5], ["Ga", "8l", 0, 0.1874, 0.3627]], "relaxed_in": "r²SCAN", "starting_structure": "a calculated one from the Open Quantum Materials Database"}, "ground_state": {"method": "r²SCAN", "program": "dft", "energy_above_hull_meV_per_atom": 70, "magnetic_order": "none"}, "notes_on_the_results": {"notes": ["By Löwdin's projections in the DFT code, Au's d orbitals hold 9.54 electrons, and dxy + dx²−y² − (dxz + dyz)/2 − dz² is −0.02, with z along the axis of Vzz. These counts move charge from anions to cations, so they compare only between sites with like neighbours, and to about 0.03 electron. A positive imbalance makes Vzz more positive, but uneven p orbitals, which aren't counted, often outweigh it.", "The gradient at Au is less sure than the known error says. Those of linear gold(I) were 11 to 38% too small, and those of square-planar gold(III) up to 1.9 mm/s off, most of all where the measured one is near zero.", "At Sr, Ga1 and Ga2, a coarser mesh of k-points may change the gradient by up to a quarter, or by 0.04 × 10²¹ V/m² where it is small."]}, "run_times": {"this_property": ["r²SCAN single point with electric field gradients (8 atoms, 2,560 k-points): 3.0 min on 4 vCPUs (Intel Xeon).", "r²SCAN single point with electric field gradients on a coarser k-mesh as a check (8 atoms, 1,215 k-points): 42 s on 4 vCPUs (Intel Xeon).", "r²SCAN single point (8 atoms, 576 k-points): 68 s on 4 vCPUs (Intel Xeon).", "Together these used 19 vCPU-minutes."]}}